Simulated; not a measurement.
{"title": "Diffusion of Zn through HfC, by Hf vacancies", "series": ["Guests in HfC, on the Hf site", "Zn in conducting carbides, on a metal's site"], "method": "Plane-wave PAW DFT in our DFT code, in a neutral periodic cell of the ideal crystal, of fixed size, at 0 K, with no zero-point energy or spin–orbit coupling. The learned potentials PET-MAD-S 1.6 and PET-OMat-S 1.0 proposed starting structures, and give none of the values. r²SCAN relaxed them with quicker settings: a 2×2×2 k-mesh, a smearing of 0.2 eV, coarser grids, larger cores for a host's late metals, and plane waves that fade out around 390 eV. r²SCAN's energies are single points at those structures, on a 5×5×5 mesh (interpolated from a coarser one) with that cutoff at 390 eV and a search for lower electronic and magnetic states, and are extrapolated from a smearing of 0.1 eV to none. PBEsol, RPBE and optB86b-vdW gave single points on the coarse mesh, with spin only where r²SCAN has moments and with those structures stretched to each one's own lattice, and take r²SCAN's correction for the mesh.", "search": "As the barrier was high, each potential led a search of its own. In the one that is kept, the potential found 75 forms and tried 191 paths between them. Over both, r²SCAN made 73 relaxations, screened the saddles that could matter by single points, and made 60 climbing-image elastic bands, from bent starts. No saddle's vibrations were calculated. The search allows one vacancy, within 6.0 Å of the guest, and at most one host atom on a wrong site, so it leaves out clusters of vacancies. This is diffusion through the perfect lattice, while in a real film grain boundaries are often much faster.", "definitions": "The migration barrier is the highest saddle of the lowest path found on which the guest can travel without end, over the defect's lowest form. The pair has to travel as a whole, so the vacancy must also get round the guest, or leave it and come back. A binding energy is positive where the two attract. The activation energies are the highest saddle over the lone guest on its site, with and without the cost of making the vacancy, and hold at low temperature while few guests are paired. But where a vacancy costs less than the binding energy, most guests on these sites are paired in equilibrium, so the one with equilibrium vacancies counts from the pair, and equals the migration barrier. Clusters aren't allowed for. A guest that prefers another sort of site has to pay that difference too. A removed host atom goes to a reservoir at either of two limits. Each is where the host meets that pure element (hexagonal close-packed Hf; diamond) or, if that comes first, where the other element's vacancies cost nothing. Each method has its own limits, which are named as in r²SCAN. These are outer bounds, which ignore antisites, the host's other compounds and any that the guest would form. A relaxation volume is by how much the defect would swell a free crystal, and directions are on the conventional cell's three axes.", "known_errors": "Against measurements, the main method's activation energies with equilibrium vacancies, taken at a pure element's chemical potential or midway between the two and not at these records' narrower limits, were 51% off on average (2.25 eV, and at worst 101% too high, for Mo in MoSi₂) for 10 cases in TiC, ZrC, NbC, NiAl, MoSi₂, TiSi₂, CoSi₂ and TiN, and 9 were too high. That misses our mark for the values. The other functionals erred alike. The cell's size and the search's limits explain a part. The rest, which wasn't tested, is probably that real samples are off stoichiometry, and diffuse by clusters of defects or along boundaries. So diffusion in a real film may be many decades faster. The barrier wasn't checked apart from the other terms. In tests, a final mesh 1.6 times as dense moved 9 barriers by 0.01 eV on average (0.4% of their size, and 0.03 eV at most), and 21 vacancies' formation energies by 0.03 eV on average (1.4% of their size, and 0.13 eV at most). Cells of twice the size moved 14 barriers by 0.09 eV on average (3.0% of their size, and 0.39 eV at most), and 12 vacancies' formation energies by 0.07 eV on average (2.3% of their size, and 0.29 eV at most). VASP in our DFT code's place moved 7 barriers by 0.01 eV on average (0.3% of their size, and 0.02 eV at most), and 4 vacancies' formation energies by 0.01 eV on average (0.3% of their size, and 0.02 eV at most). The search can miss a lower path or form. Of 53 routes that a test searched again, twice as hard and with other potentials, 4 ended with a saddle or a resting form over 0.1 eV lower, and 2 with one that much higher, by up to 23% of the barrier. Binding energies are less sure in proportion. The denser mesh moved 7 of them by 0.03 eV on average (9% of their size, and 0.06 eV at most), and the larger cells moved 10 by 0.04 eV (10%, and 0.14 eV at most).", "host": {"name": "HfC", "structure": "rock salt", "space_group": "Fm-3m (225)", "r²SCAN lattice constants, Å": [4.641, 4.641, 4.641], "r²SCAN bulk modulus, GPa": 245, "supercell": "128 sites, at least 13.13 Å from their images", "formation energy, eV per atom": {"r²SCAN": -1.14, "PBEsol": -1.0, "RPBE": -0.97, "optB86b-vdW": -1.05}, "r²SCAN mean Bader charges, e": {"Hf": 2.07, "C": -2.07}, "r²SCAN chemical potentials, in eV from the pure elements'": {"Hf-rich (where C vacancies cost nothing)": {"Hf": -0.84, "C": -1.44}, "C-rich": {"Hf": -2.28, "C": 0.0}}}, "values": {"migration barrier, eV": {"r²SCAN": 5.23, "PBEsol": 6.02, "RPBE": 5.29, "optB86b-vdW": 5.42}, "vacancy's formation energy, eV": {"against pure Hf": {"r²SCAN": 9.13, "PBEsol": 9.01, "RPBE": 8.19, "optB86b-vdW": 9.04}, "Hf-rich (where C vacancies cost nothing)": {"r²SCAN": 8.29, "RPBE": 7.36, "optB86b-vdW": 8.36}, "C-rich": {"r²SCAN": 6.85, "RPBE": 6.24, "optB86b-vdW": 6.94}}, "activation energy with equilibrium vacancies, eV": {"Hf-rich (where C vacancies cost nothing)": {"r²SCAN": 11.11, "PBEsol": 11.05, "RPBE": 10.12, "optB86b-vdW": 11.18}, "C-rich": {"r²SCAN": 9.67, "PBEsol": 9.83, "RPBE": 9.0, "optB86b-vdW": 9.76}}, "the lone vacancy": "It rebuilds itself, which gains 0.72 eV in r²SCAN with the quicker settings. Empty or shared sites: Hf, C. An atom of C lies off the sites, 1.35 Å from an atom of C.", "binding energy of the lowest pair, eV": {"r²SCAN": 2.41}, "activation energy at a fixed concentration of vacancies, eV": {"r²SCAN": 2.82, "RPBE": 2.77, "optB86b-vdW": 2.82}, "the path's highest hop that moves the guest": {"in which": "the guest moves 4.15 Å", "its top over the lowest pair, eV": {"r²SCAN": 2.45, "PBEsol": 3.22, "RPBE": 2.54, "optB86b-vdW": 2.59}}, "directions": "That barrier is for travel in all three dimensions."}, "rates": {"about": "Each is log₁₀ of a rate in s⁻¹, as ν exp(−E/kT) with that functional's energy. ν is 3 THz, the frequency in a sine-shaped well of the limiting hop's r²SCAN height, length and mass. That leaves out the entropy and the number of equivalent hops, which can add two or more decades, and an error of 0.1 eV is 0.75 decades at 400 °C.", "one pair's passages over the highest saddle": {"100 °C": {"r²SCAN": -58.1, "PBEsol": -68.9, "RPBE": -59.0, "optB86b-vdW": -60.8}, "400 °C": {"r²SCAN": -26.6, "PBEsol": -32.6, "RPBE": -27.1, "optB86b-vdW": -28.1}, "800 °C": {"r²SCAN": -12.1, "PBEsol": -15.8, "RPBE": -12.4, "optB86b-vdW": -13.0}}}, "the lowest form, in r²SCAN": {"form": "The guest is on a site of Hf, 0.29 Å from its centre. Empty or shared sites: C (2.5 Å from the guest), C (2.5 Å from the guest), Hf (3.6 Å from the guest). An atom of C (4.2 Å from the guest) lies off the sites, 1.48 Å from an atom of C. An atom of C (4.2 Å from the guest) lies off the sites, 1.48 Å from an atom of C.", "guest's nearest atoms' distances, Å": {"C": [2.19, 2.19, 2.31, 2.31]}, "guest's Bader charge, e": 0.67, "guest's Bader volume, Å³": 14.0, "guest's moment, μB": 0.0, "relaxation volume, Å³": -5.0, "atoms around the guest (x y z from it, Å)": "C 0.00 -0.21 -2.18; C 0.00 2.18 0.21; C 2.28 -0.25 0.25; C -2.28 -0.25 0.25; Hf 0.00 2.11 -2.11; Hf 2.29 2.11 0.21; Hf -2.29 -0.21 -2.11; Hf 2.29 -0.21 -2.12; Hf -2.29 2.12 0.21; Hf 0.00 2.22 2.51; Hf 0.00 -2.51 -2.22; Hf 2.35 -2.50 0.21; Hf -2.35 -0.21 2.50; Hf 2.36 -0.19 2.52; Hf -2.36 -2.52 0.19"}, "the highest saddle, in r²SCAN": {"on a hop in which": "an atom of Hf moves 3.33 Å", "guest's nearest atoms' distances, Å": {"C": [2.02, 2.03, 2.06, 2.17, 2.5]}, "guest's Bader charge, e": 0.75, "guest's Bader volume, Å³": 10.4, "guest's moment, μB": 0.0, "relaxation volume, Å³": 6.2, "atoms around the guest (x y z from it, Å)": "C 0.41 0.33 1.95; C 1.30 0.27 -1.54; C -1.97 0.33 -0.47; C 0.40 -2.09 -0.46; C 2.36 0.45 -0.70; Hf -1.92 0.32 1.87; C 0.59 0.40 -2.68; Hf 0.41 -2.05 1.87; Hf -1.91 -2.04 -0.48; Hf 2.68 0.36 1.87; Hf 0.42 2.62 1.96; C -1.90 -2.03 1.84; Hf -2.01 2.62 -0.49; Hf -1.93 0.35 -2.76; Hf 1.49 2.62 -1.58; Hf 2.71 -2.05 -0.50; Hf 0.43 -2.06 -2.79"}, "path": {"about": "Energies here are r²SCAN's with the quicker settings, over form A, which is the lowest with the final ones. These hops can be repeated without end, and each round advances the guest by 1.64 Å along [1 0 1] on average.", "forms": {"A": {"energy, eV": 0.0, "form": "The guest is on a site of Hf, 0.29 Å from its centre. Empty or shared sites: C (2.5 Å from the guest), C (2.5 Å from the guest), Hf (3.6 Å from the guest). An atom of C (4.2 Å from the guest) lies off the sites, 1.48 Å from an atom of C. An atom of C (4.2 Å from the guest) lies off the sites, 1.48 Å from an atom of C."}, "B": {"energy, eV": 0.68, "form": "The guest is on a site of Hf, 0.35 Å from its centre. Empty or shared sites: C (2.6 Å from the guest), C (2.6 Å from the guest), Hf (3.6 Å from the guest). An atom of C (3.3 Å from the guest) lies off the sites, 1.33 Å from an atom of C. An atom of C (3.3 Å from the guest) lies off the sites, 1.33 Å from an atom of C."}, "C": {"energy, eV": 0.32, "form": "The guest is on a site of Hf, 0.3 Å from its centre. Empty or shared sites: C (2.6 Å from the guest), Hf (3.6 Å from the guest). An atom of C (3.1 Å from the guest) lies off the sites, 1.32 Å from an atom of C."}, "D": {"energy, eV": 1.53, "form": "The guest is on a site of Hf, 0.69 Å from its centre. Empty or shared sites: C (2.7 Å from the guest), Hf (3.9 Å from the guest). An atom of C (2.0 Å from the guest) lies off the sites, 1.33 Å from an atom of C."}, "E": {"energy, eV": 1.39, "form": "The guest is on a site of Hf, 0.44 Å from its centre. Empty or shared sites: C (2.6 Å from the guest), Hf (3.7 Å from the guest). An atom of C (2.2 Å from the guest) lies off the sites, 1.29 Å from an atom of C."}}, "hops": [{"from": "A", "to": "B", "in which": "an atom of C moves 1.14 Å and an atom of C moves 1.14 Å", "top, eV": 0.9}, {"from": "B", "to": "C", "in which": "an atom of C moves 1.96 Å", "top, eV": 1.62}, {"from": "C", "to": "D", "in which": "the guest moves 4.15 Å", "top, eV": 2.54}, {"from": "D", "to": "D", "in which": "an atom of Hf moves 3.33 Å", "top, eV": 5.27}, {"from": "D", "to": "E", "in which": "an atom of C moves 1.53 Å", "top, eV": 2.09}, {"from": "E", "to": "C", "in which": "an atom of C moves 1.55 Å", "top, eV": 1.77}, {"from": "C", "to": "B", "in which": "an atom of C moves 1.96 Å", "top, eV": 1.62}, {"from": "B", "to": "A", "in which": "an atom of C moves 1.14 Å and an atom of C moves 1.14 Å", "top, eV": 0.9}]}, "run_times": ["r²SCAN relaxation of the perfect supercell, in our DFT code (128 atoms): 133 s on 16 vCPUs (AMD EPYC).", "r²SCAN single points at the full cutoff, on the fine mesh with a search for lower electronic states, and on the coarse mesh, in our DFT code, 2 runs (127 to 128 atoms): 669 to 695 s each on 32 vCPUs (AMD EPYC).", "single points in PBEsol, RPBE, optB86b-vdW, in our DFT code, 2 runs (127 to 128 atoms): 291 to 339 s each on 8 vCPUs (AMD EPYC, Intel Xeon).", "relaxations of a reference crystal or molecule in each functional, in our DFT code, 8 runs (2 to 8 atoms): 4 to 20 s each on 8 vCPUs (AMD EPYC).", "a search for forms and paths with the learned potential PET-OMat-S 1.0, which only proposes structures (127 atoms): 2,210 s on 8 vCPUs (Intel Xeon).", "a stretch of the search for the lowest path, which is many r²SCAN relaxations and elastic bands, in our DFT code, 2 runs (127 atoms): 933 to 1,262 s each on one H100.", "a search for forms and paths with the learned potential PET-MAD-S 1.6, which only proposes structures (127 atoms): 7,356 s on 8 vCPUs (Intel Xeon).", "r²SCAN single points at the full cutoff, on the fine mesh with a search for lower electronic states, and on the coarse mesh, in our DFT code, 5 runs (127 to 128 atoms): 37 to 71 s each on one H100.", "single points in PBEsol, RPBE, optB86b-vdW, in our DFT code, 2 runs (127 to 128 atoms): 11 to 27 s each on one H100.", "a search for single sites' forms with the learned potential PET-OMat-S 1.0, which only proposes structures, 2 runs (127 to 128 atoms): 84 to 692 s each on 4 vCPUs (AMD EPYC).", "r²SCAN relaxations of one site, in our DFT code, 2 runs (127 to 128 atoms): 171 to 1,408 s each on 8 vCPUs (AMD EPYC, Intel Xeon 6975P-C)."]}